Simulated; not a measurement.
{"formula": "C7H10F6O3", "space_group": "P2_1", "property": "refractive index and optical absorption", "method": {"name": "r²SCAN+rVV10 by independent particles, moved to HSE06's gap, without excitons, local fields, phonons or spin–orbit coupling", "program": "dft", "known_error": "In our tests on three crystals of molecules or rare-gas atoms the refractive index was 6 to 9% too high, partly because their relaxed cells are denser than the measured ones."}, "notes": ["The onsets rest on HSE06's gap, which is too narrow in such crystals, and leave out excitons, which lower a real edge and so take back much of that error, or reverse it. In our two tests, that gap lay 0.3 and 0.4 eV above the measured edge of absorption.", "The remaining notes are on the crystal's structure and ground state.", "In a crystal of molecules, the gap in r²SCAN+rVV10 was typically 35 to 45% narrower than by G₀W₀ in our tests."], "values": {"refractive_index_at_long_wavelengths": 1.48, "electronic_permittivity": 2.18, "refractive_index_at_589_nm": 1.49, "birefringence_at_long_wavelengths": 0.007, "birefringence_at_589_nm": 0.007, "abbe_number": 94, "onset_of_direct_absorption_at_1_per_μm_eV": 8.4, "onset_above_band_gap_eV": 0.49, "onset_of_direct_absorption_at_10_per_μm_eV": 9.86, "direct_absorption_at_589_nm_per_μm": 0, "efficiency_of_an_ideal_solar_cell_0.5_μm_thick_by_direct_absorption_percent": 0.0}, "structure": {"cell": {"a": 4.65, "b": 9.581, "c": 10.66, "beta": 99.55}, "sites": [["C", "2a", 0.0274, 0, 0.2407], ["C", "2a", 0.0808, 0.5904, 0.8748], ["C", "2a", 0.127, 0.8562, 0.2048], ["C", "2a", 0.2007, 0.7276, 0.833], ["C", "2a", 0.2672, 0.7767, 0.3222], ["C", "2a", 0.3224, 0.6238, 0.2953], ["C", "2a", 0.4909, 0.5542, 0.4136], ["H", "2a", 0.0982, 0.1159, 0.0739], ["H", "2a", 0.1471, 0.4872, 0.7029], ["H", "2a", 0.1166, 0.5671, 0.2718], ["H", "2a", 0.1292, 0.7824, 0.3957], ["H", "2a", 0.2078, 0.0534, 0.3001], ["H", "2a", 0.2262, 0.3415, 0.9194], ["H", "2a", 0.2845, 0.8683, 0.1398], ["H", "2a", 0.3412, 0.5567, 0.0416], ["H", "2a", 0.3661, 0.1724, 0.8061], ["H", "2a", 0.4735, 0.8278, 0.3605], ["O", "2a", 0.1158, 0.2762, 0.859], ["O", "2a", 0.3085, 0.5193, 0.9543], ["O", "2a", 0.4782, 0.6023, 0.1941], ["F", "2a", 0.0035, 0.3018, 0.2426], ["F", "2a", 0.2408, 0.111, 0.5537], ["F", "2a", 0.3041, 0.8088, 0.9341], ["F", "2a", 0.3543, 0.5685, 0.515], ["F", "2a", 0.4233, 0.7064, 0.7696], ["F", "2a", 0.4709, 0.9176, 0.6034]], "relaxed_in": "r²SCAN+rVV10", "starting_structure": "a measured one from the Crystallography Open Database"}, "ground_state": {"method": "r²SCAN+rVV10", "program": "dft", "energy_above_hull_meV_per_atom": 218, "magnetic_order": "none"}, "notes_on_the_results": {"notes": ["Every transition is moved up by 1.31 eV, which makes the least direct gap 8.21 eV, as in HSE06. The band gap in HSE06 is 7.91 eV, and without phonons nothing is absorbed between the two.", "The transition across r²SCAN+rVV10's least direct gap, at Γ, is weak: its Kane energy 2|p|²/m is 0.06 eV, as a mean over polarisations. The first transition at that point whose mean Kane energy is 1 eV or more lies 2.24 eV higher.", "Some polarisation reaches 1 per μm at 8.36 eV, and at 8.60 eV all of them do, a spread of 0.25 eV. The first polarisation lies at 14° from c and the last at 49° from a, 64° apart.", "The remaining notes are on the crystal's structure and ground state.", "Its volume ends 9% smaller than in the measured structure from which it began. The calculation leaves out thermal and zero-point expansion."]}, "run_times": {"this_property": ["HSE06 single point with band energies (52 atoms, 12 k-points, bands at 6 k-points): 35 s on 16 vCPUs (AMD EPYC).", "r²SCAN+rVV10 single point with independent-particle optics (52 atoms, 45 k-points, 231 bands, k·p interpolation between the k-points): 57 s on 16 vCPUs (AMD EPYC).", "r²SCAN+rVV10 single point with independent-particle optics (52 atoms, 45 k-points, 1 k-point for the optics, 93 empty bands): 30 s on 16 vCPUs (AMD EPYC).", "Together these used 33 vCPU-minutes."]}}